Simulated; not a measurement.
{"formula": "Tl3La2HoSe6", "space_group": "C2/m", "property": "effective masses", "method": {"name": "r²SCAN+rVV10 without spin–orbit coupling or phonons, as the bare bands' conductivity masses, averaged over each edge's carriers at 300 K", "program": "Our DFT code and BoltzTraP2 26.3.1", "known_error": "We have no test with 4f electrons in the core, and in our tests against HSE06 with spin–orbit coupling, r²SCAN's mean masses were 8% off for the electrons of 12 semiconductors and 13% off for the holes of nine, which were mostly too light."}, "notes": ["A carrier's mass is the harmonic mean over directions.", "The distance to the next band is the least at one k-point, among the states within 0.1 eV of the edge.", "Spin–orbit coupling on its heavy atoms can change the masses markedly.", "Real 4f levels, which are left out, can lie within the gap, and then take the place of a band edge.", "Coordinates of k are in the reciprocal axes of the conventional cell.", "The remaining notes are on the crystal's structure and ground state.", "Ho is calculated as trivalent, with its 4f electrons held in the core, so their moment and levels are left out. Its PAW file is pslibrary's, regenerated with an added f projector that was set by agreement with VASP.", "The gap in r²SCAN+rVV10 is typically 20 to 30% too narrow, by our tests.", "The ground state's values with spin–orbit coupling are our DFT code's without it, plus the changes that VASP finds in r²SCAN, since our DFT code can't add it with our PAW files that hold 4f electrons in the core."], "values": {"electron_mass_mₑ": 0.9, "electron_masses_by_direction_mₑ": {"at 8° from a": 0.58, "along b": 0.89, "at 8° from the normal to the ab plane": 2.2}, "electron_density_of_states_mass_mₑ": 1.5, "effective_density_of_conduction_states_at_300_K_per_cm3": 4.6e+19, "conduction_bottom_at": "near k = (0.65, 0, −0.56)", "distance_to_the_next_conduction_band_eV": 0.23, "hole_mass_mₑ": 0.34, "hole_masses_by_direction_mₑ": {"normal to the ab plane": 0.22, "along a": 0.47, "along b": 0.47}, "hole_density_of_states_mass_mₑ": 0.35, "effective_density_of_valence_states_at_300_K_per_cm3": 5.2e+18, "valence_top_at": "zone-boundary point k = (0, 0, 0.5)", "distance_to_the_next_valence_band_eV": 0.99}, "structure": {"cell": {"a": 7.443, "b": 12.878, "c": 8.025, "beta": 107.97}, "sites": [["Tl", "2a", 0, 0, 0], ["Tl", "4g", 0, 0.3313, 0], ["La", "4h", 0, 0.1665, 0.5], ["Ho", "2d", 0, 0.5, 0.5], ["Se", "4i", 0.2522, 0, 0.7141], ["Se", "8j", 0.2296, 0.3405, 0.71]], "relaxed_in": "r²SCAN+rVV10", "starting_structure": "a calculated one from the Alexandria database"}, "ground_state": {"method": "r²SCAN+rVV10", "program": "our DFT code", "energy_above_hull_meV_per_atom": 6, "magnetic_order_without_4f_moments": "none"}, "run_times": {"this_property": ["Our DFT code, r²SCAN+rVV10 single point with band energies, 6 runs (12 atoms, 3×3×3 k-mesh): from 11 s (bands at 55 k-points) to 61 s (bands at 320 k-points) on 16 vCPUs (Intel Xeon), summing to 3.5 min.", "Our DFT code, r²SCAN+rVV10 single point with band energies (12 atoms, 3×3×3 k-mesh, bands at 1 k-point): 13 s on 4 vCPUs (Intel Xeon).", "BoltzTraP2, band interpolation and Boltzmann transport (12 atoms, 5 bands, 692 irreducible k-points): 40 s on 4 vCPUs (AMD EPYC).", "Together these used 60 vCPU-minutes."]}}